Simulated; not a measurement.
{"formula": "Cu3NbS4", "space_group": "P-43m", "property": "relaxed structure and ground state", "method": {"name": "rVV10", "program": "VASP 6.6.1", "in_general": "The crystal is relaxed with density functional theory in VASP, a plane-wave PAW code, using rVV10, a nonlocal van der Waals functional, with spin. DFT starts from a learned potential's guess (PET-MAD or PET-OMat) where that lies near the starting structure, and from the starting structure too where the guess goes far. A few collinear magnetic orders are tried wherever a moment survives, and the relaxation keeps the starting symmetry unless such an order lowers it. All this is at 0 K, for perfectly ordered crystals, without zero-point energy, spin–orbit coupling or a Hubbard U. VASP gives the energies, forces and stresses, and our own optimiser moves the atoms and the cell, with the stress corrected for the finite cutoff."}, "structure": {"cell": {"a": 5.518}, "sites": [["Cu", "3c", 0, 0.5, 0.5], ["Nb", "1b", 0.5, 0.5, 0.5], ["S", "4e", 0.2545, 0.2545, 0.2545]], "relaxed_in": "rVV10", "starting_structure": "a measured one from the Crystallography Open Database", "before_relaxation": {"space_group": "P-43m", "cell": {"a": 5.5}, "sites": [["Cu", "3c", 0, 0.5, 0.5], ["Nb", "1b", 0.5, 0.5, 0.5], ["S", "4e", 0.2574, 0.2574, 0.2574]]}}, "values": {"volume_Å3_per_atom": 21.0, "density_g_per_cm3": 4.07, "formation_energy_eV_per_atom": -0.603, "band_gap_eV": 1.59, "least_direct_gap_eV": 1.99, "magnetic_order": "none"}, "measured": ["Measured at 294 K: a = 5.500 Å (Kars et al., Acta Crystallographica E, 2005; COD 2206580). The relaxed volume is 1.0% larger. In the measured cell, the relaxed fractional coordinates put every atom within 0.03 Å of its measured place."], "notes_on_the_results": {"notes": ["Relaxed Cu₃NbS₄: space group P-43m, 8 atoms in the primitive cell, 21.00 Å³ per atom, 4.07 g/cm³", "Neighbours: Cu has 4 S at 2.38 Å and 2 Nb at 2.76 Å [CuS₄ tetrahedron]. Nb has 4 S at 2.35 Å and 6 Cu at 2.76 Å [NbS₄ tetrahedron]. S has 1 Nb at 2.35 Å and 3 Cu at 2.38 Å. The shortest Cu–Cu distance is 3.90 Å.", "Formation energy: −0.603 eV per atom, from fcc Cu (space group Fm-3m), bcc Nb (space group Im-3m) and orthorhombic S₈ (space group Fddd).", "Magnetism: no moments survive from a start with parallel spins.", "Band gap (rVV10): 1.59 eV, indirect, from R to X. The least direct gap is 1.99 eV, at X."]}, "run_times": {"this_calculation": ["VASP, rVV10 single point, 2 runs (8 atoms): 56 s (32 k-points, spin-polarised, light settings) and 73 s (128 k-points) on 16 vCPUs (AMD EPYC).", "The learned potential PET-OMat, finite-difference Hessian to precondition DFT's relaxation (8 atoms): 9 s on 4 vCPUs (AMD EPYC).", "VASP, rVV10 relaxation (8 atoms, 32 k-points, 3 steps): 56 s on 16 vCPUs (AMD EPYC).", "VASP, rVV10 single point with band energies (8 atoms, 54 k-points, bands at 71 k-points): 2.2 min on 16 vCPUs (AMD EPYC).", "Together these used 85 vCPU-minutes."]}}